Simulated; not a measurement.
{"formula": "Pb2FeIrO8", "space_group": "Cmmm", "property": "orbital make-up of the electronic states", "method": {"name": "r²SCAN, with Löwdin's projections of the states", "program": "our DFT code", "known_error": "In our tests on 61 crystals, our DFT code and VASP agreed within 0.05 eV on a centre and 1 point on a share nine times in ten, but another choice of orbitals often changes a share by 10 to 60% of itself, and typically moves a centre by 0.1 eV, or by 0.3 for an early metal's d and 0.7 for a metal's p."}, "notes": ["Our DFT code projects the states on free atoms' orbitals, made orthogonal by Löwdin's method, and our own script averages over energy, so counts and shares are approximate.", "A shell's centre is the mean energy of the middle 80% of its filled states, over all its element's atoms, and its marks are the means around their 10% and 90% points. Its count includes its share of the bonds, so a formally empty shell has one too.", "What a shell has below the lowest energy that is counted, as in the 2s bands of N, O and F, is left out, so its count can be short.", "Energies are from the Fermi level, and states are counted down to −12 eV, or −17 for Pb 6s. A shell may have gaps between its marks, so its centre is a mean and needn't be a level. Weight in a distant band can pull a mark far out, and the centre too.", "Densities of states are of both spins, and are converged to about 5%, except beside narrow peaks and in dips. Those at the Fermi level are averaged over about 0.1 eV, so beside a steep edge they take in its tail.", "The rest of the states lies in shells that aren't named, such as most elements' outer s, or in no orbital, as between the atoms. Most metals' empty p shells aren't projected on, so their neighbours' counts and shares take in part of that weight.", "These states are calculated without spin–orbit coupling, which would split Ir 5d and Pb 6p.", "The remaining notes are on the crystal's structure and ground state.", "Without a U, r²SCAN can turn an insulating oxide or halide with moments into a metal.", "The magnetic orders were compared without spin–orbit coupling, which is strong on Ir, and can change which is lowest.", "r²SCAN can give a metal moments that are too large, or that the real one lacks, and can choose the wrong order."], "caution": "The crystal's structure or ground state is in some doubt; see the notes after the results.", "structure": {"cell": {"a": 6.69, "b": 6.76, "c": 6.555}, "sites": [["Pb", "4k", 0, 0, 0.2463], ["Fe", "2b", 0.5, 0, 0], ["Ir", "2c", 0.5, 0, 0.5], ["O", "4g", 0.2119, 0, 0], ["O", "4h", 0.2125, 0, 0.5], ["O", "8n", 0, 0.3218, 0.2595]], "relaxed_in": "r²SCAN", "starting_structure": "a calculated one from the Alexandria database"}, "values": {"filled_shells": {"Pb 6s": {"electrons_per_atom": 0.9, "centre_eV": -8.11, "lower_mark_eV": -9.2, "upper_mark_eV": -3.5}, "Pb 6p": {"electrons_per_atom": 0.8, "centre_eV": -4.85, "lower_mark_eV": -7.1, "upper_mark_eV": -2.4}, "Fe 3d": {"electrons_per_atom": 5.7, "centre_eV": -4.85, "lower_mark_eV": -6.6, "upper_mark_eV": -1.8}, "Ir 5d": {"electrons_per_atom": 6.3, "centre_eV": -4.34, "lower_mark_eV": -7.2, "upper_mark_eV": -0.7}, "O 2p": {"electrons_per_atom": 4.9, "centre_eV": -3.69, "lower_mark_eV": -7.0, "upper_mark_eV": -1.5}}, "states_at_the_fermi_level_per_eV_per_atom": 0.061, "mean_states_per_eV_per_atom_in_ranges_from_the_fermi_level": {"−1.5 to 0 eV": 0.34, "−0.3 to 0 eV": 0.057, "0 to 0.3 eV": 0.11, "0 to 1.5 eV": 0.31}, "shares_at_the_fermi_level_percent": {"O 2p": 44, "Ir 5d": 38, "Fe 3d": 8, "Pb 6p": 4, "Pb 6s": 3, "the rest": 3}, "states_at_the_fermi_level_per_eV_per_atom_of_its_element": {"Pb 6s": 0.012, "Pb 6p": 0.013, "Fe 3d": 0.055, "Ir 5d": 0.28, "O 2p": 0.041}}, "ground_state": {"method": "r²SCAN", "program": "our DFT code", "energy_above_hull_meV_per_atom": 96, "magnetic_order": "antiferromagnetic"}, "notes_on_the_results": {"notes": ["Within 1.5 eV of the Fermi level the density of states, per eV and atom and averaged over about 0.1 eV, is highest (0.68) at −0.70 eV. It stays above half of that from −0.93 to −0.53 eV. Within 1.5 eV of the Fermi level it is lowest (0.052) at −0.05 eV.", "The remaining notes are on the crystal's structure and ground state.", "In its magnetic order, a distortion shifts atoms by up to 0.01 Å, which is averaged out in the structure that is given."]}, "run_times": {"this_property": ["Our DFT code, r²SCAN single point with density of states (24 atoms, 192 k-points, 980-point k-mesh for the density of states, spin-polarised): 2.3 min on 16 vCPUs (Intel Xeon)."]}}